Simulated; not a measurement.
{"formula": "CuZn2InS4", "space_group": "I-42m", "property": "point defect", "of": {"defect": "Cu vacancy"}, "method": {"name": "DD-RSH-CAM supercell at one k-point, with the atoms held where r²SCAN left them after a search in PBEsol, and corrected for its size", "program": "VASP 6.6.1, with our DFT code for the band gap and the permittivities, our DFT code for the step to the valence-band top, and pydefect 0.10.1 for the correction", "known_error": "This sort of defect wasn't checked systematically, but donors' levels deeper than 0.1 eV were 0.4 eV from measured ones on average, and anion vacancies' 0.2 eV. Any check of this hybrid's levels against measurement, here or in the notes, used r²SCAN's step from the supercell's highest filled level to the valence-band top. None was repeated with the hybrid's own step, which is used here. That step is calculated in our DFT code, and is taken to be the same in VASP."}, "notes": ["Charges from +1 to −1 were calculated, in a supercell of 48 atoms whose images lie 10.2 Å apart. There, at one mean-value k-point, away from Γ, VASP relaxed six defect structures with PBEsol, and then, with r²SCAN, the best at each charge that the defect held. A relaxation stops, often at its first step in the second functional, once it is predicted to gain under 4 meV more in the first or 8 meV in the second, and that gain is counted. One that runs out of steps may have up to 50 meV left. The size correction (after Kumagai and Oba) uses a static permittivity of 9.5 to 9.8 by axis.", "The remaining notes are on the crystal's structure and ground state.", "r²SCAN puts Cu's and Ag's filled d levels too high, so such a compound's gap is typically 0.6 to 1.1 eV too narrow, and can close."], "values": {"host_band_gap_eV": 2.71, "stable_charges": [0, -1], "transition_levels": [{"charges": "0/-1", "above_valence_band_eV": 1.09, "below_conduction_band_eV": 1.61}]}, "structure": {"cell": {"a": 5.454, "c": 10.958}, "sites": [["Cu", "2a", 0, 0, 0], ["Zn", "4d", 0, 0.5, 0.25], ["In", "2b", 0, 0, 0.5], ["S", "8i", 0.2362, 0.2362, 0.1286]], "relaxed_in": "r²SCAN", "starting_structure": "a calculated one from the Materials Project"}, "ground_state": {"method": "r²SCAN", "program": "our DFT code", "energy_above_hull_meV_per_atom": 5, "magnetic_order": "none"}, "notes_on_the_results": {"notes": ["VASP then ran DD-RSH-CAM on two of the defect's structures and on the perfect cell, with the atoms held. Those are the states that were stable in r²SCAN or might become so, and the hybrid hasn't tested any other charge. The valence-band top is the perfect cell's highest level, moved by DD-RSH-CAM's own step from its k-point to the true top, and the gap of 2.7 eV is DD-RSH-CAM's by our DFT code. The step from the perfect cell's highest filled level to the valence-band top is 0.29 eV, by two DD-RSH-CAM runs in our DFT code on r²SCAN's structures: the perfect supercell at its one k-point, and the crystal's own cell on a k-mesh. Having only one k-point shifts that level, usually downwards through the exact exchange, and counting the step from it cancels that error. DD-RSH-CAM's share of exact exchange falls from 100% at short range to 15% at long range, which is the inverse of the crystal's electronic permittivity, and is half way between at 0.4 Å. In our tests DD-RSH-CAM gives Cu₂O its measured gap, but makes those of CuCl, CuBr and CuI 0.5 to 0.8 eV too wide.", "As the Fermi level rises through the gap, the defect's charge goes from 0 to −1. (0/−1) lies 1.09 eV above the valence-band top and 1.61 eV below the conduction-band bottom. No positive state was found to be stable in the gap.", "Counting from the valence-band top, the study from r²SCAN's energies, in HSE06's gap of 2.0 eV, has (0/−1) shallow, about 0.13 eV from the valence-band top by a hydrogen-like model.", "At a charge of −1, its 4 nearest S (at first 2.30 Å away) move about 0.05 Å inwards. At a charge of 0, with one unpaired electron and 91% of the atoms' spin on one Cu, its 4 nearest S (at first 2.30 Å away) move about 0.05 Å inwards."]}, "run_times": {"this_property": ["Our DFT code, r²SCAN DFPT permittivity and Born charges with their ground state (8 atoms, 147 k-points, further k-points of its own for the field's response): 15 s on 16 vCPUs (AMD EPYC).", "Our DFT code, RPA@r²SCAN dielectric matrix at one q-point with its ground state (8 atoms, 4 k-points, 680 empty bands, 150 eV screening cutoff): 13 s on 16 vCPUs (Intel Xeon).", "Our DFT code, DD-RSH-CAM single point (8 atoms, 5×5×5 k-mesh): 51 s on 16 vCPUs (AMD EPYC).", "Our DFT code, r²SCAN single point (8 atoms, 75 k-points): 5 s on 4 vCPUs (Intel Xeon 6975P-C).", "Our DFT code, HSE06 single point (8 atoms, 5×5×5 k-mesh): 33 s on 16 vCPUs (AMD EPYC).", "Our DFT code, r²SCAN single point with band energies (8 atoms, 147 k-points, bands at 4 k-points): 5 s on 4 vCPUs (Intel Xeon 6975P-C).", "Our DFT code, r²SCAN DFPT Γ-point phonons, permittivity and Born charges with their ground state (8 atoms, 147 k-points, further k-points of its own for the field's response): 79 s on 4 vCPUs (Intel Xeon 6975P-C).", "pydefect, finite-size charge corrections, 6 runs: 2 s each on 4 vCPUs, summing to 12 s.", "Our DFT code, DD-RSH-CAM single point of the perfect supercell for the step to the valence-band top (48 atoms, 1 k-point): 13 s on 16 vCPUs (Intel Xeon).", "Our DFT code, DD-RSH-CAM single point with band edges for the step to the valence-band top (8 atoms, 125 k-points): 13 s on 16 vCPUs (Intel Xeon).", "Its runs, timed or not, include those on the perfect crystal, and the semilocal search for the defect's structures."]}}